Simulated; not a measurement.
{"formula": "BaSb(PO4)2", "space_group": "P-3", "property": "Bader charges", "method": {"name": "r²SCAN, with Bader's analysis of the density", "program": "our DFT code", "known_error": "In our tests on over 100 crystals, our DFT code's and VASP's mean charges of an element differed by 0.01 e in the median, and by about 0.3 e at most, in perchlorates, where our DFT code's match a calculation with all the electrons."}, "notes": ["Sites are numbered by element in the order of the structure's list, and are given only where an element's atoms differ by 0.05 e or more.", "A Bader charge is not an oxidation state: in a salt it's usually smaller, and in an alloy it also counts how the atoms share the space.", "Our own script averages the atoms' charges, and gives any maximum of the density on a bond between two like atoms of a non-metal or metalloid to those atoms.", "The values leave out spin–orbit coupling.", "The remaining notes are on the crystal's structure and ground state.", "r²SCAN can choose the wrong magnetic order, or give one to a crystal that really has none."], "caution": "The crystal's structure or ground state is in some doubt; see the notes after the results.", "structure": {"cell": {"a": 4.948, "c": 7.962}, "sites": [["Ba", "1a", 0, 0, 0], ["Sb", "1b", 0, 0, 0.5], ["P", "2d", "1/3", "2/3", 0.2667], ["O", "2d", "1/3", "2/3", 0.0766], ["O", "6g", 0.0561, 0.3541, 0.3301]], "relaxed_in": "r²SCAN", "starting_structure": "a calculated one from the Alexandria database"}, "values": {"mean_charges_e": {"Ba": 1.71, "Sb": 2.62, "P": 3.86, "O": -1.51}, "charges_of_unlike_sites_e": {"O1": -1.56, "O2": -1.49}, "mean_basin_volumes_Å3": {"Ba": 24.6, "Sb": 12.0, "P": 2.9, "O": 15.8}}, "ground_state": {"method": "r²SCAN", "program": "our DFT code", "energy_above_hull_meV_per_atom": 82, "magnetic_order": "antiferromagnetic", "kind_of_order_is_decided_in_this_method": false}, "notes_on_the_results": {"notes": ["The remaining notes are on the crystal's structure and ground state.", "The magnetic order is undecided, since the lowest states are too close to rank with confidence.", "The gap depends on the order: in r²SCAN and on the same k-points, another state, with a net moment of 1.0 μB per formula unit, has a gap that is 0.17 eV narrower.", "In r²SCAN, a gap as narrow as this crystal's is often half the real one, or less.", "By the formula's charges, its Sb has a partly filled s shell, so in the real crystal those ions may split into two valences, and have no moments. In our tests the lowest forms of BaBiO₃, SrBiO₃ and BiO₂ had two Bi sites and no moments."]}, "run_times": {"this_property": ["Our DFT code, r²SCAN single point with Bader charges (24 atoms, 144 k-points, spin-polarised): 26 s on 16 vCPUs (AMD EPYC)."]}}